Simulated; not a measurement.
{"film": "borosilicate glass with four B to 15 Si", "gas": "HF", "method": "Plane-wave PAW DFT in VASP 6.6.1, at Γ, in fixed periodic cells with one neutral molecule or atom of the gas. The learned potential PET-MAD-S 1.6, with D3, proposed the sites and paths, and chose the optimiser's steps. Any structure here was then relaxed on r²SCAN+rVV10's own forces, with a cutoff of 400 eV and VASP's standard PAW datasets for most non-metals. Those settings also gave the vibrations, and leave multiple bonds such as N₂'s about 1% too long. Energies are single points at those structures, with more accurate datasets and a cutoff of 600 eV, in r²SCAN+rVV10, rev-vdW-DF2, PBE0-D3(BJ) and r²SCAN. The last lacks long-range dispersion, and any of them may prefer another site or path than the first's. Spin is assumed to be absent. Energies have no zero-point or thermal term, unless they say so.", "cells": "The film is modelled by 5 periodic cells, with no surface, which were chosen from 12 for a low energy and a wide gap. Each was built from chosen groups, with no dangling bond, by Wooten, Winer and Weaire's bond switching on our own rough springs, at a chosen 2.12 g/cm³, so its chemistry is assumed, and a deposited film has more defects. The learned potential PET-MAD-S 1.6 then relaxed each, with or without a brief anneal, and kept whichever of 40 or more local disturbances lowered it, and r²SCAN+rVV10 relaxed it to zero stress. This case tried 5 of them, with their atoms relaxed again in VASP.", "check_against_measurements": "This case has no verdict of its own. r²SCAN+rVV10's medians, with zero-point energy, were compared with measurements by marks that were set beforehand. Plain, melt-quenched amorphous SiO₂ passes, against silica glass. For He, Ne, H₂, O₂, Ar and N₂ the barriers to diffusion are off by 0.11 eV (14%) on average, and the permeabilities, at 200 to 1,000 °C, by a factor of 5. With Kr too, the permeabilities' activation energies are off by 0.16 eV (19%). Ar's barriers are too high, and O₂'s and N₂'s too low. SiO₂ of ordinary density that was built by bond switching is too open: its permeabilities are about 30 times too high, and their activation energies just miss their mark of 25%. A looser set of four barriers to diffusion, whose real films may differ from these cells, is off by 44%, and misses its mark of 35%. He's in amorphous ZrSiO₄ is within 1%, and water's is too low by under 10% in SiO₂ and by about a quarter in porous SiCOH, but H₂'s in hydrogenated carbon is six times too high. Against membranes that probably have pores or defects, with no mark, the activation energies of He and H₂ in SiC:H are six to eight times too high, and in the most methylated SiCOH, He's is about 20% too high and CO₂'s a third of the measured one. So a deposited film may pass a gas far more easily than these cells do.", "known_errors": "These are of the barrier to permeation in r²SCAN+rVV10, with percentages of the values' mean size. A case's cells scatter by 0.42 eV (37%) on average, as a standard deviation, so a median of five is itself rough. In cells of 22 films, nearly all of light elements, eight k-points or single points in a second code (our DFT code) each moved it by under 0.01 eV (under 1%) on average. Relaxing at the final settings moved it by 0.02 eV (1%), mostly through one cell that fell by a fifth. In the learned potential, eight copies of the cell with one molecule lowered it by 0.04 eV (3%) on average, and by up to 0.12 eV, in the 20 that converged. A harder search from another seed gave the same value, to 0.03 eV, in 24 of 28 cells, a lower one in two, a higher one in one, and no path in one. ", "film_alone": {"atoms_in_a_cell": {"Si": 30, "B": 8, "O": 72}, "density_g_per_cm3": 2.19, "median_gap_at_Γ_eV": {"r²SCAN+rVV10": 6.21, "rev-vdW-DF2": 5.44, "PBE0-D3(BJ)": 8.28, "r²SCAN": 6.35}}, "definitions": "A cell's path is the lowest that was found on which the gas can go on without end, in any one direction, through the periodic film. A window is a narrow place between two voids, and a top is a maximum of the energy along a path. The barrier to permeation is the highest top's energy minus the free gas's, and is negative where the whole path lies below that. The barrier to diffusion is that top's energy minus the cell's lowest site's, for a gas that has come to equilibrium among the sites. The gas has to stay whole, with no new covalent bond, though it may bind to a metal's ion, and H₂O, NH₃, HF and H₂ to any cation. Nothing here includes pinholes, cracks, grain boundaries, pores wider than a cell or transport after a reaction, any of which can carry far more in a real film. The potential searched the windows, dropping any hop in which the gas reacts, and it alone shows that a path joins up. DFT converged those of its tops that could be the highest, and their rivals, and then relaxed to both sides of the highest. A ring is a loop of the film's bonds at that top. The gas is followed in straight lines from the top to the minima on both sides, and may cross the smallest ring well before or after the top, which counts only if that ring is still whole. A larger ring is also named if one was found around the gas at the top. A top's lowest vibration is taken for the one along the path, and is left out. The gas's vibrations are harmonic, with the film held. One whose force constant is negative or under 0.05 eV/Å² is listed as soft, and is raised to that wherever it's used. The film's strain energy is that of its atoms as they stand, with the gas taken away, minus the relaxed film's. Two of the film's atoms count as bonded up to 0.33 Å beyond their covalent radii's sum, but not a metal to a metal, Si or Ge, nor two cations that only share an edge. A bond is listed as broken or made only if their distance also changes by more than 0.5 Å.", "cells_with_a_value": 5, "doubts": ["Some of these results are doubtful; see the notes after them."], "median_barrier_to_permeation_eV": {"r²SCAN+rVV10": -0.03, "rev-vdW-DF2": 0.14, "PBE0-D3(BJ)": 0.12, "r²SCAN": 0.13}, "methods_with_dispersion_agree_on_that": {"on_the_sign": false, "spread_eV": 0.17}, "median_barrier_to_diffusion_eV": {"r²SCAN+rVV10": 0.62, "rev-vdW-DF2": 0.65, "PBE0-D3(BJ)": 0.58, "r²SCAN": 0.62}, "r²SCAN+rVV10's_medians_with_the_gas's_zero-point_energy_eV": {"permeation": 0.06, "diffusion": 0.62}, "rough_permeability": {"about": "By transition-state theory at each cell's highest top alone: (kT/h) × (q_top/q_gas) × exp(−E/kT) × L²/(3V) ÷ RT. E is the barrier to permeation with no zero-point energy, L the path's repeat and V the cell's volume. q_top is the partition function of the gas's vibrations there, less the lowest, and q_gas the free ideal gas's in a unit volume, both from the bottoms of their wells. Every method takes r²SCAN+rVV10's vibrations. For a dilute gas, the flux through a film is this times the difference in pressure, divided by the thickness. It leaves out other paths and tops, tunnelling, the film's own motion and any change in the film on heating. It's therefore uncertain by a power of ten at best, and by many where the barrier is high, the film is cold or the cells differ. At 25 °C the median cell's lowest site would be half full at about 1e3 Pa, above which the gas isn't dilute and this may not hold.", "median_log10_of_mol_per_m_s_Pa": {"25 °C": {"r²SCAN+rVV10": -15.6, "rev-vdW-DF2": -18.0, "PBE0-D3(BJ)": -18.2, "r²SCAN": -18.1}, "200 °C": {"r²SCAN+rVV10": -15.5, "rev-vdW-DF2": -16.9, "PBE0-D3(BJ)": -17.0, "r²SCAN": -17.0}, "400 °C": {"r²SCAN+rVV10": -15.3, "rev-vdW-DF2": -16.3, "PBE0-D3(BJ)": -16.4, "r²SCAN": -16.4}, "900 °C": {"r²SCAN+rVV10": -15.1, "rev-vdW-DF2": -15.7, "PBE0-D3(BJ)": -15.7, "r²SCAN": -15.7}}, "r²SCAN+rVV10's_in_each_cell": {"25 °C": [-15.6, -15.1, -17.7, -15.0, -18.4], "200 °C": [-15.5, -15.2, -16.8, -14.8, -17.3], "400 °C": [-15.3, -15.2, -16.3, -14.7, -16.6], "900 °C": [-15.1, -15.0, -15.7, -14.5, -15.9]}}, "by_cell": {"cell 1": {"search": "The potential tried 73 windows and relaxed 44 hops among 74 sites, in 28,442 force calls. The path repeats after 12.0 Å. DFT was run at 7 of its 9 tops, and at 5 of rival paths.", "highest_top": {"energy_above_the_free_gas_eV": {"r²SCAN+rVV10": -0.03, "rev-vdW-DF2": 0.11, "PBE0-D3(BJ)": 0.12, "r²SCAN": 0.12}, "r²SCAN+rVV10": {"it_is": "a converged saddle", "zero-point_energy_above_the_free_gas's_eV": 0.08, "gas's_wavenumbers_per_cm": [180, 270, 660, 790, 3520], "gas's_bonds_Å": [0.952], "nearest_contacts_Å": "H···O 1.59, F···O 2.53, H···O 2.53, H···Si 2.57, F···O 2.73, H···Si 2.75", "gas's_Bader_charge": -0.05, "from_its_centre_to_the_untouched_film's_nearest_atom_Å": 2.13, "film's_largest_move_Å": "O 0.50", "film's_strain_energy_eV": 0.3, "film's_bonds_changed": "none", "gas's_atoms_from_its_centre_Å": "F 0.01 0.05 0.01; H -0.21 -0.85 -0.22", "film's_atoms_within_4_Å_of_that_centre": "O -0.75 -2.33 -0.40; O 1.07 2.15 -0.89; O -1.71 1.33 1.70; O 2.11 -0.24 -1.79; O -1.93 -1.23 1.60; Si -2.73 0.15 1.35; Si 2.30 1.34 -1.52; B -0.01 2.98 -0.94; Si -1.59 -2.65 0.98; O -0.71 3.26 0.19; O -3.35 0.22 -0.15; Si -0.98 2.75 1.70; O 0.60 -2.16 -2.67; Si -0.30 -3.13 -1.75; Si 2.11 -1.55 -2.72; O 1.82 -2.56 2.10; O 0.36 2.76 2.61; O 3.55 1.49 -0.54"}}, "barrier_to_diffusion_eV": {"r²SCAN+rVV10": 0.56, "rev-vdW-DF2": 0.59, "PBE0-D3(BJ)": 0.58, "r²SCAN": 0.57}, "the_step_across_that_top_in_r²SCAN+rVV10": {"gas's_move_Å": 3.5, "film's_largest_move_Å": 0.2, "smallest_ring_found_that_the_gas_passes_through": "Si₆BO₇", "top_above_the_minima_on_its_two_sides,_at_the_relaxations'_settings_eV": [0.31, 0.24]}}, "cell 2": {"search": "The potential tried 74 windows and relaxed 81 hops among 82 sites, in 42,538 force calls. The path repeats after 11.6 Å. DFT was run at 4 of its 11 tops, and at 3 of rival paths.", "highest_top": {"energy_above_the_free_gas_eV": {"r²SCAN+rVV10": -0.06, "rev-vdW-DF2": 0.09, "PBE0-D3(BJ)": 0.09, "r²SCAN": 0.08}, "r²SCAN+rVV10": {"it_is": "a converged saddle", "zero-point_energy_above_the_free_gas's_eV": 0.08, "gas's_wavenumbers_per_cm": [230, 240, 670, 790, 3500], "gas's_bonds_Å": [0.954], "nearest_contacts_Å": "H···O 1.63, H···O 2.42, F···O 2.57, F···O 2.60, H···O 2.62, H···Si 2.62", "gas's_Bader_charge": -0.04, "from_its_centre_to_the_untouched_film's_nearest_atom_Å": 1.85, "film's_largest_move_Å": "O 0.88", "film's_strain_energy_eV": 0.32, "film's_bonds_changed": "none", "gas's_atoms_from_its_centre_Å": "F -0.04 0.02 -0.01; H 0.76 -0.46 0.19", "film's_atoms_within_4_Å_of_that_centre": "O 2.12 -1.13 0.77; O -1.41 -0.22 -2.17; O 1.28 -0.70 -2.16; O -0.72 1.25 2.18; Si 0.06 0.18 -2.72; O 1.90 1.27 1.79; O -2.84 0.76 0.64; O 0.41 1.74 -2.48; Si 0.59 2.15 2.18; Si -2.21 0.67 2.12; Si 2.76 -0.08 1.84; O -2.17 -0.85 2.59; O 0.44 3.37 1.15; Si 2.42 -2.71 0.44; Si 2.23 -1.96 -2.46; O 2.23 -2.92 -1.15; O -1.96 -3.16 1.33"}}, "barrier_to_diffusion_eV": {"r²SCAN+rVV10": 0.51, "rev-vdW-DF2": 0.58, "PBE0-D3(BJ)": 0.55, "r²SCAN": 0.52}, "the_step_across_that_top_in_r²SCAN+rVV10": {"gas's_move_Å": 2.5, "film's_largest_move_Å": 0.4, "smallest_ring_found_that_the_gas_passes_through": "Si₈O₈", "top_above_the_minima_on_its_two_sides,_at_the_relaxations'_settings_eV": [0.13, 0.06]}}, "cell 3": {"search": "The potential tried 71 windows and relaxed 22 hops among 74 sites, in 16,978 force calls. The path repeats after 11.7 Å. DFT was run at 1 of its 7 tops, and at 0 of rival paths.", "highest_top": {"energy_above_the_free_gas_eV": {"r²SCAN+rVV10": 0.09, "rev-vdW-DF2": 0.22, "PBE0-D3(BJ)": 0.25, "r²SCAN": 0.25}, "r²SCAN+rVV10": {"it_is": "a converged saddle", "zero-point_energy_above_the_free_gas's_eV": 0.09, "gas's_wavenumbers_per_cm": [160, 330, 690, 890, 3400], "gas's_bonds_Å": [0.958], "nearest_contacts_Å": "H···O 1.54, H···B 2.23, H···O 2.34, F···O 2.41, H···Si 2.73, F···Si 2.75", "gas's_Bader_charge": -0.05, "from_its_centre_to_the_untouched_film's_nearest_atom_Å": 2.03, "film's_largest_move_Å": "O 0.43", "film's_strain_energy_eV": 0.36, "film's_bonds_changed": "none", "gas's_atoms_from_its_centre_Å": "F -0.04 0.01 -0.02; H 0.78 -0.22 0.41", "film's_atoms_within_4_Å_of_that_centre": "O 2.16 -0.19 1.10; O -2.02 -1.30 -0.40; O 1.76 1.86 0.03; Si 0.40 2.72 -0.22; O -0.39 2.36 -1.57; B 2.46 1.15 0.94; O -0.55 2.62 1.09; O -2.66 1.09 0.81; O -0.02 -2.58 -1.61; Si -3.16 -0.31 0.17; Si -1.60 -2.30 -1.57; O 2.05 -1.54 -2.16; B 1.31 -2.64 -1.80; Si -2.08 2.40 1.56; O 1.95 -2.72 1.14; Si 3.06 -1.56 1.08; Si -1.14 2.14 -2.99; O -2.39 1.17 -2.78"}}, "barrier_to_diffusion_eV": {"r²SCAN+rVV10": 0.65, "rev-vdW-DF2": 0.7, "PBE0-D3(BJ)": 0.7, "r²SCAN": 0.67}, "the_step_across_that_top_in_r²SCAN+rVV10": {"gas's_move_Å": 4.2, "film's_largest_move_Å": 0.3, "smallest_ring_found_that_the_gas_passes_through": "Si₆B₂O₈", "top_above_the_minima_on_its_two_sides,_at_the_relaxations'_settings_eV": [0.22, 0.64]}}, "cell 4": {"search": "The potential tried 74 windows and relaxed 71 hops among 74 sites, in 35,836 force calls. The path repeats after 20.0 Å. DFT was run at 6 of its 18 tops, and at 8 of rival paths.", "highest_top": {"energy_above_the_free_gas_eV": {"r²SCAN+rVV10": -0.03, "rev-vdW-DF2": 0.14, "PBE0-D3(BJ)": 0.1, "r²SCAN": 0.13}, "r²SCAN+rVV10": {"it_is": "a converged saddle", "zero-point_energy_above_the_free_gas's_eV": 0.08, "gas's_wavenumbers_per_cm": [150, 260, 630, 780, 3590], "gas's_bonds_Å": [0.95], "nearest_contacts_Å": "H···O 1.70, H···O 2.53, H···Si 2.54, F···O 2.60, F···O 2.64, F···Si 2.83", "gas's_Bader_charge": -0.04, "from_its_centre_to_the_untouched_film's_nearest_atom_Å": 2.22, "film's_largest_move_Å": "O 0.44", "film's_strain_energy_eV": 0.28, "film's_bonds_changed": "none", "gas's_atoms_from_its_centre_Å": "F 0.02 -0.04 -0.03; H -0.33 0.69 0.48", "film's_atoms_within_4_Å_of_that_centre": "O -0.56 2.24 1.12; O -2.14 -1.36 0.57; O 1.74 1.95 -0.24; O -0.92 -1.79 -1.75; Si -2.27 -1.37 -1.02; O 2.95 -0.20 0.76; O -2.73 0.12 -1.50; Si 0.84 2.94 0.63; Si 2.97 0.93 -0.40; O 2.93 0.30 -1.89; B -2.32 1.00 -2.45; O -1.83 -0.50 3.03; O 1.06 -1.09 -3.24; Si -2.87 -1.11 1.98; Si -0.20 -2.08 -3.16; Si 2.57 -1.05 -2.68; O 2.74 -2.23 -1.61; Si -1.54 2.75 2.36; O -1.65 0.61 -3.59"}}, "barrier_to_diffusion_eV": {"r²SCAN+rVV10": 0.62, "rev-vdW-DF2": 0.65, "PBE0-D3(BJ)": 0.58, "r²SCAN": 0.62}, "the_step_across_that_top_in_r²SCAN+rVV10": {"gas's_move_Å": 3.1, "film's_largest_move_Å": 0.4, "smallest_ring_found_that_the_gas_passes_through": "Si₈O₈", "top_above_the_minima_on_its_two_sides,_at_the_relaxations'_settings_eV": [0.22, 0.21]}}, "cell 5": {"search": "The potential tried 72 windows and relaxed 56 hops among 84 sites, in 31,729 force calls. The path repeats after 11.5 Å. DFT was run at 3 of its 8 tops, and at 3 of rival paths.", "highest_top": {"energy_above_the_free_gas_eV": {"r²SCAN+rVV10": 0.14, "rev-vdW-DF2": 0.32, "PBE0-D3(BJ)": 0.25, "r²SCAN": 0.29}, "r²SCAN+rVV10": {"it_is": "a converged saddle", "zero-point_energy_above_the_free_gas's_eV": 0.08, "gas's_wavenumbers_per_cm": [160, 360, 670, 850, 3400], "gas's_bonds_Å": [0.957], "nearest_contacts_Å": "H···O 1.46, F···O 2.46, H···Si 2.53, F···O 2.58, H···Si 2.64, F···O 2.71", "gas's_Bader_charge": -0.05, "from_its_centre_to_the_untouched_film's_nearest_atom_Å": 2.1, "film's_largest_move_Å": "O 0.32", "film's_strain_energy_eV": 0.32, "film's_bonds_changed": "none", "gas's_atoms_from_its_centre_Å": "F 0.02 0.04 0.03; H -0.32 -0.68 -0.52", "film's_atoms_within_4_Å_of_that_centre": "O -0.84 -1.66 -1.46; O 1.84 1.46 0.86; O -0.18 2.54 -0.56; O 0.17 -1.59 2.18; O -0.13 0.70 2.67; Si 1.43 2.34 -0.43; Si 1.25 1.47 2.35; B -0.33 -0.62 2.97; O -3.08 -0.49 -0.89; O 2.14 1.72 -1.75; Si -2.23 -1.08 -2.13; Si 0.16 -2.88 -1.90; O 1.61 -2.80 -1.24; O -1.82 0.10 -3.14; Si 0.91 -3.00 1.99; Si -1.27 3.58 -0.01; O 2.33 -2.73 1.27; O -3.37 -1.25 1.69"}}, "barrier_to_diffusion_eV": {"r²SCAN+rVV10": 0.67, "rev-vdW-DF2": 0.76, "PBE0-D3(BJ)": 0.67, "r²SCAN": 0.67}, "the_step_across_that_top_in_r²SCAN+rVV10": {"gas's_move_Å": 4.3, "film's_largest_move_Å": 0.3, "smallest_ring_found_that_the_gas_passes_through": "Si₈B₂O₁₀", "top_above_the_minima_on_its_two_sides,_at_the_relaxations'_settings_eV": [0.27, 0.31]}}}, "notes_on_the_results": {"doubts": ["In cell 1, r²SCAN+rVV10 confirmed no saddle at 2 of the path's tops, and slid well aside and below the proposal there, so the value may be too low."]}, "run_times": ["r²SCAN+rVV10 relaxation and vibrations of the free gas, in VASP (2 atoms): 341 s on 16 vCPUs (Intel Xeon).", "single points in r²SCAN+rVV10, then rev-vdW-DF2, then r²SCAN, then PBE0-D3(BJ), in VASP, 16 runs (2 to 112 atoms): 238 to 2,089 s each on 16 vCPUs (AMD EPYC, Intel Xeon).", "r²SCAN+rVV10 relaxation of the film alone, in VASP, 9 runs (110 atoms): 258 to 868 s each on 16 vCPUs (AMD EPYC, Intel Xeon).", "the search for sites and paths with the learned potential PET-MAD-S 1.6, 5 runs (112 atoms): 2,967 to 7,592 s each on 16 vCPUs (AMD EPYC, Intel Xeon).", "r²SCAN+rVV10 relaxation of the gas at a site, in VASP, 20 runs (112 atoms): 169 to 797 s each on 16 vCPUs (AMD EPYC, Intel Xeon).", "r²SCAN+rVV10 search for the saddle at a top, in VASP, 40 runs (112 atoms): 390 to 3,964 s each on 16 vCPUs (AMD EPYC, Intel Xeon).", "r²SCAN+rVV10 relaxations from both sides of the highest top, in VASP, 5 runs (112 atoms): 950 to 1,440 s each on 16 vCPUs (AMD EPYC, Intel Xeon).", "single points in r²SCAN+rVV10, in VASP, 10 runs (110 atoms): 284 to 427 s each on 16 vCPUs (AMD EPYC, Intel Xeon).", "r²SCAN+rVV10 vibrations of the gas in the held film, in VASP, 10 runs (112 atoms): 688 to 1,193 s each on 16 vCPUs (AMD EPYC, Intel Xeon)."]}